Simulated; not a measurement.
{"formula": "Pd3Pb2Te2", "space_group": "Pmmn", "property": "relaxed structure and formation energy", "method": {"name": "r²SCAN", "program": "dft", "known_error": "On layered and molecular crystals in our tests, it missed measured formation enthalpies by 0.09 eV per atom on average, and without dispersion forces made volumes 4% too large. Its competing phases and elements may have used any of our builds. Put on one zero, their energies agreed within 0.13 meV per atom in nine of ten, but about one magnetic run in fifty ended in another state."}, "notes": ["The values with spin–orbit coupling rest on a further run, with no atom moved. All the others leave it out. In our tests on four compounds of Pb, formation energies lay 0.12 eV per atom below measured enthalpies on average without the coupling, and 0.03 below with it.", "The hull is built from a list of measured and predicted phases of these elements, in the same method. Most of those were relaxed by a learned potential and then loosely by DFT, which in a few left the potential's cell as it was.", "In our tests the cohesive energies of 22 transition metals missed by 0.4 eV per atom on average, and a compound carries its elements' errors in proportion.", "Without spin–orbit coupling, which lowers free atoms of Tl, Pb, Bi and Po, the cohesive energy is too high.", "The states at the Fermi level are averaged over about 0.1 eV.", "A label such as Pd1 counts that element's sites, in the structure's order.", "The formation energy is relative to fcc Pd (ferromagnetic in r²SCAN, unlike the real metal; the moments lower that metal by about 10 meV per Pd atom), fcc Pb and trigonal Te."], "caution": "Some of these results are doubtful; see the notes after them.", "structure": {"origin_choice": 2, "cell": {"a": 5.99, "b": 8.66, "c": 6.608}, "sites": [["Pd", "2a", 0.25, 0.25, 0.1943], ["Pd", "4c", 0, 0, 0], ["Pb", "2a", 0.25, 0.25, 0.7539], ["Pb", "2b", 0.25, 0.75, 0.8055], ["Te", "4e", 0.25, 0.5385, 0.3213]], "relaxed_in": "r²SCAN", "before_relaxation": {"source": "a measured one from the Crystallography Open Database", "space_group": "Pmmn", "origin_choice": 2, "cell": {"a": 5.938, "b": 8.599, "c": 6.317}, "sites": [["Pd", "2a", 0.25, 0.25, 0.2174], ["Pd", "4c", 0, 0, 0], ["Pb", "2a", 0.25, 0.25, 0.7429], ["Pb", "2b", 0.25, 0.75, 0.8069], ["Te", "4e", 0.25, 0.5442, 0.3344]]}}, "values": {"formation_energy_eV_per_atom": -0.405, "energy_above_hull_meV_per_atom": 3, "cohesive_energy_eV_per_atom": 3.62, "band_gap_eV": 0.0, "states_at_fermi_level_per_eV_per_atom": 0.23, "unenhanced_sommerfeld_coefficient_mJ_per_K2_per_mol_of_atoms": 0.53, "density_g_per_cm3": 9.58, "volume_Å3_per_atom": 24.49, "magnetic_order": "none", "formation_energy_with_spin_orbit_eV_per_atom": -0.361, "band_gap_with_spin_orbit_eV": 0.0, "states_at_fermi_level_with_spin_orbit_per_eV_per_atom": 0.25, "dimensions_of_bonding": 2, "is_polar": false, "nearest_neighbours_Å": {"Pd–Te": 2.62, "Pd–Pb": 2.91}, "neighbours": {"Pd1": "2 Te at 2.64 Å (143° apart), 4 Pb (1 at 2.91, 2 at 3.00 and 1 at 3.70 Å) and 4 Pd at 2.93 Å", "Pd2": "2 Te at 2.62 Å (180° apart), 4 Pd (2 at 2.93 and 2 at 3.00 Å) and 4 Pb (2 at 2.93 and 2 at 3.09 Å)", "Pb1": "6 Pd (1 at 2.91, 4 at 3.09 and 1 at 3.70 Å) and 4 Te at 3.55 Å [2 more Te at 3.80 Å]", "Pb2": "6 Pd (4 at 2.93 and 2 at 3.00 Å) and 2 Te at 3.69 Å [2 more Te at 3.87 Å]", "Te": "3 Pd (2 at 2.62 and 1 at 2.64 Å) and 5 Pb at 3.55 to 3.87 Å"}, "lowest_mixture_of_other_formulas": [{"formula": "Pd3Pb", "space_group": "Pm-3m", "share_of_atoms": 0.381, "formation_energy_eV_per_atom": -0.317, "structure_is_from": "the Materials Project"}, {"formula": "PbTe", "space_group": "Fm-3m", "share_of_atoms": 0.381, "formation_energy_eV_per_atom": -0.504, "structure_is_from": "the Materials Project"}, {"formula": "Pd3Te2", "space_group": "R32", "share_of_atoms": 0.238, "formation_energy_eV_per_atom": -0.398, "structure_is_from": "OQMD"}], "energy_above_that_mixture_meV_per_atom": 3}, "measured": ["Measured at an unlisted temperature: a = 5.938 Å, b = 8.599 Å and c = 6.317 Å (Vymazalova et al., The Canadian Mineralogist, 2009; COD 9013781). The relaxed volume is 6.3% larger. In the measured cell, the relaxed fractional coordinates put every atom within 0.15 Å of its measured place. One Pb atom's 2 nearest Te in the measured crystal lie at a mean of 3.47 Å, and in the relaxed one the same atoms lie at a mean of 3.69 Å. Either the calculation or the measurement may be at fault, since published coordinates are often much less sure than the cell.", "Measured: density 9.9 g/cm³ (pašavaite, orthorhombic).", "Measured: density 10.18 g/cm³ (pašavaite, calculated from X-ray cell).", "Measured: volume 23.04 Å³/atom (diffraction)."], "notes_on_the_results": {"notes": ["DFT reaches this structure both by itself and after a learned potential has taken the relaxation's first steps. No distortion of lower symmetry was looked for, except any that an order of spins or orbitals brings, so the crystal may be unstable against one.", "Its volume ends 6% larger than in the measured structure from which it began, which is beyond the usual error.", "Through its 4 Te, Pb1 shares edges with 4 Pb. Through its 2 Te, Pb2 shares edges with 2 Pb. That count leaves out Pd.", "The strongest bonds, judged by their lengths, form layers, and the shortest contact between those is Pb–Te at 3.69 Å.", "Learned potentials relaxed some other structures of this formula and put them higher, and DFT didn't calculate them, so one may still be lower. The nearest are in space groups R-3m and I2_13, and are estimated to lie about 20 and 25 meV per atom higher.", "The relaxed crystal is itself among the listed phases, one from the Materials Project, and the Materials Project or the COD lists a sample in its space group.", "No lower state came from starting with parallel spins.", "Its electrons could fill whole bands, but these overlap the next by at least 1.31 eV."]}, "run_times": {"relaxation_and_ground_state": ["r²SCAN single point, 5 runs (14 atoms): from 17 s (96 k-points, light settings) to 31 s (96 k-points, spin-polarised, light settings) on 4 vCPUs (AMD EPYC), summing to 2.0 min.", "r²SCAN relaxation, 4 runs (14 atoms): from 11 s (54 k-points, 5 steps) to 26 s (280 k-points, 4 steps) on 16 vCPUs (AMD EPYC), summing to 68 s.", "r²SCAN single point with band energies (14 atoms, 144 k-points, bands at 143 k-points): 33 s on 16 vCPUs (AMD EPYC).", "r²SCAN single point with density of states (14 atoms, 64 k-points, 512-point k-mesh for the density of states): 17 s on 16 vCPUs (AMD EPYC).", "r²SCAN+SOC single point with density of states (14 atoms, 64 k-points, 512-point k-mesh for the density of states): 66 s on 16 vCPUs (AMD EPYC).", "Together these used 57 vCPU-minutes."]}}